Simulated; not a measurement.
{"material": "amorphous La₀.₈Al₀.₂O₁.₅ on 4H-SiC", "family": "amorphous insulators on GaN and silicon carbide", "design": {"channel": "4H-SiC", "host": "La", "guest": "Al", "share": 0.2, "nitrogen": 0}, "what": "one periodic stack of partly crystallised La₀.₈Al₀.₂O₁.₅ and 4H-SiC(0001), with two interfaces", "formula": "Al7La29C120H24O66Si120", "method": "Quenched from the melt with the learned potential PET-MAD, and partly relaxed in r²SCAN with the channel's inner planes held. The barriers use this stack's line-up, HSE06 edges for the channel, and dielectric-dependent PBE0 edges for the vibrating glass. The channel is two mirrored halves, whose backs are capped with hydrogen and face each other across a gap.", "check_against_measurements": {"summary": "Barriers for holes were compared with 18 photoemission values from three groups, mostly of simple oxides on GaN. A change of insulator within one group's values was 0.63 eV off, against 1.03 eV for predicting no change, but among the metal oxides alone it was hardly better than predicting no change. Barriers for electrons failed the same check (1.6 eV off, no better than no change), and oxynitrides, the interface's own dipole and the other properties are unchecked.", "properties": {"barrier for holes": {"bar": "missed, with an error in a change of 0.63 eV, where 0.5 was allowed and predicting no change gives 1.03", "least_change_taken_as_resolved": "0.65 eV"}}, "failed": {"barrier for electrons": "an error in a change of 1.63 eV, against a bar of 0.50 and 1.60 for predicting no change"}}, "known_limit": "Against 12 measured cases on GaN and SiC, ten of this method's conduction edges were within about 0.8 eV, as often high as low. MgO's was about 3 eV too low, and that of an oxide of Al and Ti 1.5 eV too high. So a change in the barrier for electrons between insulators was no better than predicting none.", "caveats": ["By our own rule, a cell is partly crystallised if its cations' strongest Bragg peak is over half a perfect crystal's. Glassy ones have 0.15 to 0.4 of it, and some lie between.", "The hybrid's gaps of these glasses can miss those of real films by about 2 eV either way. Silica's is 9.9 eV against a measured 8.9 (Afanas'ev and Stesmans, 2000), and MgO's barriers on GaN are 2.3 eV for holes and 0.1 for electrons, against a measured 1.2 and 2.8 (Supardan and colleagues, 2019)."], "quench_ps": 13.8, "partly_crystallised": true, "strongest_bragg_peak_of_the_cations": 0.578, "barriers_ev": {"electrons": 0.604, "holes": 1.747}, "r2scan_gap_at_one_k_point_ev": 1.344, "largest_force_left_ev_angstrom": 0.138, "structure_from_learned_potential": {"lattice_angstrom": [[9.228, 5.328, 0.0], [-9.228, 5.328, 0.0], [0.0, 0.0, 46.104]], "sites_fractional": [["Si", 0.0004, 0.5028, 0.5967], ["Si", 0.1661, 0.8383, 0.5948], ["Si", 0.997, 0.0015, 0.5945], ["Si", 0.1694, 0.3358, 0.5934], ["Si", 0.3334, 0.6665, 0.5951], ["Si", 0.3334, 0.1704, 0.5953], ["Si", 0.5002, 0.5026, 0.5947], ["Si", 0.664, 0.8349, 0.5913], ["Si", 0.4984, 0.0024, 0.5951], ["Si", 0.6679, 0.3379, 0.5956], ["Si", 0.833, 0.6754, 0.5943], ["Si", 0.8285, 0.1654, 0.5962], ["C", 0.1664, 0.6688, 0.5817], ["C", 0.3335, 0.0042, 0.5811], ["C", 0.1659, 0.1672, 0.5806], ["C", 0.3342, 0.5022, 0.5801], ["C", 0.4972, 0.8354, 0.5805], ["C", 0.5005, 0.3356, 0.5811], ["C", 0.6641, 0.6675, 0.58], ["C", 0.8319, 0.0029, 0.5804], ["C", 0.6661, 0.1692, 0.5814], ["C", 0.8347, 0.5052, 0.5818], ["C", 0.0002, 0.8374, 0.5802], ["C", 0.9984, 0.3336, 0.5823], ["Si", 0.1662, 0.6667, 0.5405], ["Si", 0.3334, 0.001, 0.5402], ["Si", 0.1667, 0.1664, 0.5399], ["Si", 0.3335, 0.5004, 0.5397], ["Si", 0.4995, 0.8336, 0.5397], ["Si", 0.5, 0.3334, 0.5402], ["Si", 0.666, 0.6665, 0.5394], ["Si", 0.8329, 0.0006, 0.5396], ["Si", 0.6666, 0.1672, 0.5404], ["Si", 0.8338, 0.501, 0.5405], ["Si", 0.0003, 0.834, 0.5398], ["Si", 0.9993, 0.3333, 0.5406], ["C", 0.1667, 0.5, 0.5263], ["C", 0.3333, 0.8333, 0.5263], ["C", 0.1667, 1.0, 0.5263], ["C", 0.3333, 0.3333, 0.5263], ["C", 0.5, 0.6667, 0.5263], ["C", 0.5, 0.1667, 0.5263], ["C", 0.6667, 0.5, 0.5263], ["C", 0.8333, 0.8333, 0.5263], ["C", 0.6667, 1.0, 0.5263], ["C", 0.8333, 0.3333, 0.5263], ["C", 0.0, 0.6667, 0.5263], ["C", 0.0, 0.1667, 0.5263], ["Si", 0.1667, 0.5, 0.4852], ["Si", 0.3333, 0.8333, 0.4852], ["Si", 0.1667, 1.0, 0.4852], ["Si", 0.3333, 0.3333, 0.4852], ["Si", 0.5, 0.6667, 0.4852], ["Si", 0.5, 0.1667, 0.4852], ["Si", 0.6667, 0.5, 0.4852], ["Si", 0.8333, 0.8333, 0.4852], ["Si", 0.6667, 1.0, 0.4852], ["Si", 0.8333, 0.3333, 0.4852], ["Si", 0.0, 0.6667, 0.4852], ["Si", 0.0, 0.1667, 0.4852], ["C", 0.1667, 0.6667, 0.4715], ["C", 0.3333, 0.0, 0.4715], ["C", 0.1667, 0.1667, 0.4715], ["C", 0.3333, 0.5, 0.4715], ["C", 0.5, 0.8333, 0.4715], ["C", 0.5, 0.3333, 0.4715], ["C", 0.6667, 0.6667, 0.4715], ["C", 0.8333, 0.0, 0.4715], ["C", 0.6667, 0.1667, 0.4715], ["C", 0.8333, 0.5, 0.4715], ["C", 0.0, 0.8333, 0.4715], ["C", 0.0, 0.3333, 0.4715], ["Si", 0.1667, 0.6667, 0.4306], ["Si", 0.3333, 0.0, 0.4306], ["Si", 0.1667, 0.1667, 0.4306], ["Si", 0.3333, 0.5, 0.4306], ["Si", 0.5, 0.8333, 0.4306], ["Si", 0.5, 0.3333, 0.4306], ["Si", 0.6667, 0.6667, 0.4306], ["Si", 0.8333, 0.0, 0.4306], ["Si", 0.6667, 0.1667, 0.4306], ["Si", 0.8333, 0.5, 0.4306], ["Si", 0.0, 0.8333, 0.4306], ["Si", 0.0, 0.3333, 0.4306], ["C", 1.0, 0.5, 0.417], ["C", 0.1667, 0.8333, 0.417], ["C", 0.0, 0.0, 0.417], ["C", 0.1667, 0.3333, 0.417], ["C", 0.3333, 0.6667, 0.417], ["C", 0.3333, 0.1667, 0.417], ["C", 0.5, 0.5, 0.417], ["C", 0.6667, 0.8333, 0.417], ["C", 0.5, 1.0, 0.417], ["C", 0.6667, 0.3333, 0.417], ["C", 0.8333, 0.6667, 0.417], ["C", 0.8333, 0.1667, 0.417], ["Si", 1.0, 0.5, 0.376], ["Si", 0.1667, 0.8333, 0.376], ["Si", 0.0, 0.0, 0.376], ["Si", 0.1667, 0.3333, 0.376], ["Si", 0.3333, 0.6667, 0.376], ["Si", 0.3333, 0.1667, 0.376], ["Si", 0.5, 0.5, 0.376], ["Si", 0.6667, 0.8333, 0.376], ["Si", 0.5, 1.0, 0.376], ["Si", 0.6667, 0.3333, 0.376], ["Si", 0.8333, 0.6667, 0.376], ["Si", 0.8333, 0.1667, 0.376], ["C", 0.1667, 0.6667, 0.3623], ["C", 0.3333, 0.0, 0.3623], ["C", 0.1667, 0.1667, 0.3623], ["C", 0.3333, 0.5, 0.3623], ["C", 0.5, 0.8333, 0.3623], ["C", 0.5, 0.3333, 0.3623], ["C", 0.6667, 0.6667, 0.3623], ["C", 0.8333, 0.0, 0.3623], ["C", 0.6667, 0.1667, 0.3623], ["C", 0.8333, 0.5, 0.3623], ["C", 0.0, 0.8333, 0.3623], ["C", 0.0, 0.3333, 0.3623], ["H", 0.1667, 0.6667, 0.3391], ["H", 0.3333, 0.0, 0.3391], ["H", 0.1667, 0.1667, 0.3391], ["H", 0.3333, 0.5, 0.3391], ["H", 0.5, 0.8333, 0.3391], ["H", 0.5, 0.3333, 0.3391], ["H", 0.6667, 0.6667, 0.3391], ["H", 0.8333, 0.0, 0.3391], ["H", 0.6667, 0.1667, 0.3391], ["H", 0.8333, 0.5, 0.3391], ["H", 0.0, 0.8333, 0.3391], ["H", 0.0, 0.3333, 0.3391], ["Si", 0.9993, 0.4992, 0.9972], ["Si", 0.1665, 0.8348, 0.9987], ["Si", 0.9992, 0.0037, 0.9992], ["Si", 0.1671, 0.335, 0.0002], ["Si", 0.3383, 0.6658, 0.9991], ["Si", 0.3337, 0.1682, 0.9974], ["Si", 0.5051, 0.5037, 0.9995], ["Si", 0.6681, 0.8339, 0.0048], ["Si", 0.5003, 0.9956, 0.9996], ["Si", 0.6657, 0.3312, 0.9995], ["Si", 0.8374, 0.6754, 0.9992], ["Si", 0.8273, 0.1623, 0.001], ["C", 0.168, 0.666, 0.0118], ["C", 0.3345, 0.0013, 0.0122], ["C", 0.1681, 0.1679, 0.0129], ["C", 0.3358, 0.5002, 0.0136], ["C", 0.4991, 0.8319, 0.0148], ["C", 0.4996, 0.3335, 0.0128], ["C", 0.6693, 0.6671, 0.0146], ["C", 0.8347, 0.001, 0.0151], ["C", 0.6632, 0.1647, 0.0142], ["C", 0.8343, 0.5027, 0.012], ["C", 0.0027, 0.838, 0.0135], ["C", 0.9978, 0.333, 0.013], ["Si", 0.1666, 0.6662, 0.0536], ["Si", 0.3335, 0.0006, 0.0538], ["Si", 0.1673, 0.1667, 0.0541], ["Si", 0.3337, 0.5, 0.0544], ["Si", 0.4997, 0.833, 0.0553], ["Si", 0.4994, 0.3329, 0.054], ["Si", 0.6671, 0.6665, 0.0552], ["Si", 0.8338, 0.0001, 0.0554], ["Si", 0.6657, 0.1664, 0.0547], ["Si", 0.8339, 0.5007, 0.0537], ["Si", 0.0007, 0.8342, 0.0543], ["Si", 0.9996, 0.3338, 0.0542], ["C", 0.1667, 0.5, 0.0681], ["C", 0.3333, 0.8333, 0.0681], ["C", 0.1667, 1.0, 0.0681], ["C", 0.3333, 0.3333, 0.0681], ["C", 0.5, 0.6667, 0.0681], ["C", 0.5, 0.1667, 0.0681], ["C", 0.6667, 0.5, 0.0681], ["C", 0.8333, 0.8333, 0.0681], ["C", 0.6667, 1.0, 0.0681], ["C", 0.8333, 0.3333, 0.0681], ["C", 0.0, 0.6667, 0.0681], ["C", 0.0, 0.1667, 0.0681], ["Si", 0.1667, 0.5, 0.1092], ["Si", 0.3333, 0.8333, 0.1092], ["Si", 0.1667, 1.0, 0.1092], ["Si", 0.3333, 0.3333, 0.1092], ["Si", 0.5, 0.6667, 0.1092], ["Si", 0.5, 0.1667, 0.1092], ["Si", 0.6667, 0.5, 0.1092], ["Si", 0.8333, 0.8333, 0.1092], ["Si", 0.6667, 1.0, 0.1092], ["Si", 0.8333, 0.3333, 0.1092], ["Si", 0.0, 0.6667, 0.1092], ["Si", 0.0, 0.1667, 0.1092], ["C", 0.1667, 0.6667, 0.1229], ["C", 0.3333, 0.0, 0.1229], ["C", 0.1667, 0.1667, 0.1229], ["C", 0.3333, 0.5, 0.1229], ["C", 0.5, 0.8333, 0.1229], ["C", 0.5, 0.3333, 0.1229], ["C", 0.6667, 0.6667, 0.1229], ["C", 0.8333, 0.0, 0.1229], ["C", 0.6667, 0.1667, 0.1229], ["C", 0.8333, 0.5, 0.1229], ["C", 0.0, 0.8333, 0.1229], ["C", 0.0, 0.3333, 0.1229], ["Si", 0.1667, 0.6667, 0.1638], ["Si", 0.3333, 0.0, 0.1638], ["Si", 0.1667, 0.1667, 0.1638], ["Si", 0.3333, 0.5, 0.1638], ["Si", 0.5, 0.8333, 0.1638], ["Si", 0.5, 0.3333, 0.1638], ["Si", 0.6667, 0.6667, 0.1638], ["Si", 0.8333, 0.0, 0.1638], ["Si", 0.6667, 0.1667, 0.1638], ["Si", 0.8333, 0.5, 0.1638], ["Si", 0.0, 0.8333, 0.1638], ["Si", 0.0, 0.3333, 0.1638], ["C", 1.0, 0.5, 0.1774], ["C", 0.1667, 0.8333, 0.1774], ["C", 0.0, 0.0, 0.1774], ["C", 0.1667, 0.3333, 0.1774], ["C", 0.3333, 0.6667, 0.1774], ["C", 0.3333, 0.1667, 0.1774], ["C", 0.5, 0.5, 0.1774], ["C", 0.6667, 0.8333, 0.1774], ["C", 0.5, 1.0, 0.1774], ["C", 0.6667, 0.3333, 0.1774], ["C", 0.8333, 0.6667, 0.1774], ["C", 0.8333, 0.1667, 0.1774], ["Si", 1.0, 0.5, 0.2185], ["Si", 0.1667, 0.8333, 0.2185], ["Si", 0.0, 0.0, 0.2185], ["Si", 0.1667, 0.3333, 0.2185], ["Si", 0.3333, 0.6667, 0.2185], ["Si", 0.3333, 0.1667, 0.2185], ["Si", 0.5, 0.5, 0.2185], ["Si", 0.6667, 0.8333, 0.2185], ["Si", 0.5, 1.0, 0.2185], ["Si", 0.6667, 0.3333, 0.2185], ["Si", 0.8333, 0.6667, 0.2185], ["Si", 0.8333, 0.1667, 0.2185], ["C", 0.1667, 0.6667, 0.2321], ["C", 0.3333, 0.0, 0.2321], ["C", 0.1667, 0.1667, 0.2321], ["C", 0.3333, 0.5, 0.2321], ["C", 0.5, 0.8333, 0.2321], ["C", 0.5, 0.3333, 0.2321], ["C", 0.6667, 0.6667, 0.2321], ["C", 0.8333, 0.0, 0.2321], ["C", 0.6667, 0.1667, 0.2321], ["C", 0.8333, 0.5, 0.2321], ["C", 0.0, 0.8333, 0.2321], ["C", 0.0, 0.3333, 0.2321], ["H", 0.1667, 0.6667, 0.2553], ["H", 0.3333, 0.0, 0.2553], ["H", 0.1667, 0.1667, 0.2553], ["H", 0.3333, 0.5, 0.2553], ["H", 0.5, 0.8333, 0.2553], ["H", 0.5, 0.3333, 0.2553], ["H", 0.6667, 0.6667, 0.2553], ["H", 0.8333, 0.0, 0.2553], ["H", 0.6667, 0.1667, 0.2553], ["H", 0.8333, 0.5, 0.2553], ["H", 0.0, 0.8333, 0.2553], ["H", 0.0, 0.3333, 0.2553], ["O", 0.9933, 0.6677, 0.9028], ["La", 0.7369, 0.8769, 0.6604], ["O", 0.5203, 0.5333, 0.7365], ["O", 0.0459, 0.957, 0.8691], ["O", 0.1897, 0.3406, 0.6288], ["O", 0.6087, 0.4019, 0.6949], ["La", 0.398, 0.6345, 0.8626], ["La", 0.3977, 0.236, 0.7219], ["O", 0.1694, 0.853, 0.6297], ["O", 0.5211, 0.5192, 0.9645], ["O", 0.4949, 0.4971, 0.63], ["O", 0.3187, 0.5834, 0.7722], ["O", 0.3028, 0.1131, 0.826], ["O", 0.4007, 0.4104, 0.8658], ["O", 0.8179, 0.5719, 0.7367], ["La", 0.5167, 0.1332, 0.9296], ["O", 0.9449, 0.0702, 0.6834], ["La", 0.6097, 0.8291, 0.9368], ["O", 0.2729, 0.2774, 0.7696], ["Al", 0.9904, 0.1135, 0.7203], ["O", 0.1688, 0.3418, 0.9649], ["Al", 0.5738, 0.4638, 0.8805], ["O", 0.2968, 0.9132, 0.7611], ["O", 0.9846, 0.0017, 0.6294], ["O", 0.8464, 0.346, 0.6886], ["O", 0.3922, 0.821, 0.8331], ["O", 0.5022, 0.9736, 0.9645], ["La", 0.2982, 0.5073, 0.7235], ["O", 0.1578, 0.4742, 0.8286], ["O", 0.8388, 0.6971, 0.9642], ["O", 0.9989, 0.4968, 0.6321], ["La", 0.984, 0.4856, 0.8652], ["Al", 0.8324, 0.6512, 0.7718], ["O", 0.3344, 0.1722, 0.9613], ["O", 0.7413, 0.7059, 0.6894], ["La", 0.1615, 0.0314, 0.7821], ["O", 0.2954, 0.7162, 0.7127], ["Al", 0.3467, 0.3507, 0.6466], ["O", 0.8191, 0.1528, 0.6318], ["O", 0.8117, 0.3258, 0.9029], ["O", 0.6981, 0.5288, 0.7955], ["La", 0.2761, 0.9363, 0.8588], ["La", 0.2074, 0.6917, 0.9295], ["O", 0.8846, 0.1854, 0.8597], ["La", 0.658, 1.0, 0.8255], ["La", 0.6004, 0.1704, 0.6687], ["O", 0.1301, 0.1875, 0.9089], ["La", 0.5767, 0.2961, 0.8205], ["O", 0.6389, 0.7546, 0.8348], ["O", 0.3541, 0.0501, 0.6876], ["O", 0.106, 0.0413, 0.7284], ["O", 0.0627, 0.3049, 0.7242], ["La", 0.0806, 0.9447, 0.9269], ["O", 0.3611, 0.6717, 0.964], ["Al", 0.7403, 0.1629, 0.8825], ["O", 0.6203, 0.8941, 0.7793], ["La", 0.1036, 0.3424, 0.785], ["O", 0.6953, 0.2056, 0.799], ["La", 0.8376, 0.5545, 0.6631], ["La", 0.3157, 0.8069, 0.6632], ["O", 0.7805, 0.7818, 0.7653], ["O", 0.1568, 0.4875, 0.8955], ["O", 0.0681, 0.7107, 0.8408], ["O", 0.8245, 0.6966, 0.6288], ["O", 0.5761, 0.9362, 0.6853], ["O", 0.429, 0.7538, 0.9048], ["O", 0.6727, 0.3431, 0.6308], ["La", 0.8441, 0.7369, 0.8542], ["O", 0.5791, 0.1698, 0.7302], ["O", 0.0637, 0.756, 0.6836], ["O", 0.5375, 0.3502, 0.9106], ["O", 0.6624, 0.3205, 0.9644], ["O", 0.015, 0.7613, 0.7805], ["La", 0.1268, 0.9939, 0.6672], ["O", 0.9888, 0.0134, 0.9643], ["La", 0.5454, 0.636, 0.7875], ["La", 0.3472, 0.3787, 0.9317], ["O", 0.2952, 0.3307, 0.683], ["O", 0.0322, 0.5038, 0.7635], ["O", 0.2939, 0.9611, 0.9083], ["O", 0.3314, 0.1868, 0.6312], ["O", 0.3419, 0.6673, 0.63], ["La", 0.194, 0.6958, 0.7986], ["O", 0.1607, 0.8356, 0.9635], ["O", 0.4941, 0.9971, 0.6301], ["O", 0.9967, 0.4944, 0.9613], ["O", 0.9482, 0.0651, 0.7945], ["La", 0.5084, 0.9348, 0.7361], ["O", 0.7078, 0.0372, 0.9102], ["O", 0.6619, 0.6441, 0.895], ["O", 0.5839, 0.1214, 0.8614], ["Al", 0.8057, 0.9553, 0.7698], ["La", 0.0994, 0.7439, 0.7308], ["La", 0.8241, 0.3264, 0.7385], ["O", 0.711, 0.4718, 0.8575], ["La", 0.1222, 0.1977, 0.861], ["O", 0.8258, 0.0611, 0.7394], ["La", 0.7871, 0.5192, 0.9316], ["La", 0.9661, 0.2614, 0.9327], ["O", 0.8073, 0.1392, 0.9665], ["La", 0.0089, 0.3045, 0.6634], ["Al", 0.6701, 0.5662, 0.7151]]}, "structure_after_r2scan": {"lattice_angstrom": [[9.228, 5.328, 0.0], [-9.228, 5.328, 0.0], [0.0, 0.0, 46.104]], "sites_fractional": [["Si", 0.0034, 0.5019, 0.5966], ["Si", 0.1692, 0.838, 0.5945], ["Si", 0.0007, 0.0019, 0.5943], ["Si", 0.1717, 0.3356, 0.5927], ["Si", 0.335, 0.6646, 0.5949], ["Si", 0.3355, 0.1699, 0.5945], ["Si", 0.5, 0.5005, 0.5945], ["Si", 0.6652, 0.8343, 0.5853], ["Si", 0.4996, 0.0035, 0.5952], ["Si", 0.6693, 0.337, 0.5958], ["Si", 0.8359, 0.6752, 0.5948], ["Si", 0.828, 0.1649, 0.5959], ["C", 0.1688, 0.6684, 0.5818], ["C", 0.3353, 0.0038, 0.5807], ["C", 0.1675, 0.167, 0.5803], ["C", 0.336, 0.502, 0.5797], ["C", 0.4987, 0.8355, 0.5805], ["C", 0.5026, 0.3357, 0.581], ["C", 0.6656, 0.6669, 0.5803], ["C", 0.8332, 0.0019, 0.5805], ["C", 0.6667, 0.1688, 0.5813], ["C", 0.8364, 0.5051, 0.5822], ["C", 0.0019, 0.8368, 0.5805], ["C", 0.9995, 0.3321, 0.5822], ["Si", 0.1663, 0.6662, 0.5406], ["Si", 0.3339, 0.0014, 0.5401], ["Si", 0.1672, 0.1661, 0.5398], ["Si", 0.3334, 0.4999, 0.5395], ["Si", 0.4989, 0.8337, 0.5389], ["Si", 0.5001, 0.3331, 0.5402], ["Si", 0.6661, 0.6655, 0.5388], ["Si", 0.8339, 0.0011, 0.5389], ["Si", 0.6665, 0.1676, 0.5404], ["Si", 0.8346, 0.5011, 0.5408], ["Si", 0.001, 0.8337, 0.54], ["Si", 0.9993, 0.3333, 0.5406], ["C", 0.1667, 0.5, 0.5263], ["C", 0.3333, 0.8333, 0.5263], ["C", 0.1667, 1.0, 0.5263], ["C", 0.3333, 0.3333, 0.5263], ["C", 0.5, 0.6667, 0.5263], ["C", 0.5, 0.1667, 0.5263], ["C", 0.6667, 0.5, 0.5263], ["C", 0.8333, 0.8333, 0.5263], ["C", 0.6667, 1.0, 0.5263], ["C", 0.8333, 0.3333, 0.5263], ["C", 0.0, 0.6667, 0.5263], ["C", 0.0, 0.1667, 0.5263], ["Si", 0.1667, 0.5, 0.4852], ["Si", 0.3333, 0.8333, 0.4852], ["Si", 0.1667, 1.0, 0.4852], ["Si", 0.3333, 0.3333, 0.4852], ["Si", 0.5, 0.6667, 0.4852], ["Si", 0.5, 0.1667, 0.4852], ["Si", 0.6667, 0.5, 0.4852], ["Si", 0.8333, 0.8333, 0.4852], ["Si", 0.6667, 1.0, 0.4852], ["Si", 0.8333, 0.3333, 0.4852], ["Si", 0.0, 0.6667, 0.4852], ["Si", 0.0, 0.1667, 0.4852], ["C", 0.1667, 0.6667, 0.4715], ["C", 0.3333, 0.0, 0.4715], ["C", 0.1667, 0.1667, 0.4715], ["C", 0.3333, 0.5, 0.4715], ["C", 0.5, 0.8333, 0.4715], ["C", 0.5, 0.3333, 0.4715], ["C", 0.6667, 0.6667, 0.4715], ["C", 0.8333, 0.0, 0.4715], ["C", 0.6667, 0.1667, 0.4715], ["C", 0.8333, 0.5, 0.4715], ["C", 0.0, 0.8333, 0.4715], ["C", 0.0, 0.3333, 0.4715], ["Si", 0.1667, 0.6667, 0.4306], ["Si", 0.3333, 0.0, 0.4306], ["Si", 0.1667, 0.1667, 0.4306], ["Si", 0.3333, 0.5, 0.4306], ["Si", 0.5, 0.8333, 0.4306], ["Si", 0.5, 0.3333, 0.4306], ["Si", 0.6667, 0.6667, 0.4306], ["Si", 0.8333, 0.0, 0.4306], ["Si", 0.6667, 0.1667, 0.4306], ["Si", 0.8333, 0.5, 0.4306], ["Si", 0.0, 0.8333, 0.4306], ["Si", 0.0, 0.3333, 0.4306], ["C", 1.0, 0.5, 0.417], ["C", 0.1667, 0.8333, 0.417], ["C", 0.0, 0.0, 0.417], ["C", 0.1667, 0.3333, 0.417], ["C", 0.3333, 0.6667, 0.417], ["C", 0.3333, 0.1667, 0.417], ["C", 0.5, 0.5, 0.417], ["C", 0.6667, 0.8333, 0.417], ["C", 0.5, 1.0, 0.417], ["C", 0.6667, 0.3333, 0.417], ["C", 0.8333, 0.6667, 0.417], ["C", 0.8333, 0.1667, 0.417], ["Si", 1.0, 0.5, 0.376], ["Si", 0.1667, 0.8333, 0.376], ["Si", 0.0, 0.0, 0.376], ["Si", 0.1667, 0.3333, 0.376], ["Si", 0.3333, 0.6667, 0.376], ["Si", 0.3333, 0.1667, 0.376], ["Si", 0.5, 0.5, 0.376], ["Si", 0.6667, 0.8333, 0.376], ["Si", 0.5, 1.0, 0.376], ["Si", 0.6667, 0.3333, 0.376], ["Si", 0.8333, 0.6667, 0.376], ["Si", 0.8333, 0.1667, 0.376], ["C", 0.1667, 0.6667, 0.3623], ["C", 0.3333, 0.0, 0.3623], ["C", 0.1667, 0.1667, 0.3623], ["C", 0.3333, 0.5, 0.3623], ["C", 0.5, 0.8333, 0.3623], ["C", 0.5, 0.3333, 0.3623], ["C", 0.6667, 0.6667, 0.3623], ["C", 0.8333, 0.0, 0.3623], ["C", 0.6667, 0.1667, 0.3623], ["C", 0.8333, 0.5, 0.3623], ["C", 0.0, 0.8333, 0.3623], ["C", 0.0, 0.3333, 0.3623], ["H", 0.1667, 0.6667, 0.3391], ["H", 0.3333, 0.0, 0.3391], ["H", 0.1667, 0.1667, 0.3391], ["H", 0.3333, 0.5, 0.3391], ["H", 0.5, 0.8333, 0.3391], ["H", 0.5, 0.3333, 0.3391], ["H", 0.6667, 0.6667, 0.3391], ["H", 0.8333, 0.0, 0.3391], ["H", 0.6667, 0.1667, 0.3391], ["H", 0.8333, 0.5, 0.3391], ["H", 0.0, 0.8333, 0.3391], ["H", 0.0, 0.3333, 0.3391], ["Si", 0.997, 0.4952, 0.9979], ["Si", 0.1652, 0.8292, 0.9989], ["Si", 0.9988, 0.0007, 0.9991], ["Si", 0.1654, 0.332, 0.0001], ["Si", 0.3362, 0.6625, 0.0], ["Si", 0.3314, 0.1628, 0.9979], ["Si", 0.4995, 0.4981, 0.9992], ["Si", 0.667, 0.8336, 0.0099], ["Si", 0.4995, 0.995, 0.0005], ["Si", 0.6614, 0.3256, 0.9999], ["Si", 0.8359, 0.6718, 0.998], ["Si", 0.8255, 0.1632, 0.0016], ["C", 0.1665, 0.6625, 0.0124], ["C", 0.3321, 0.9971, 0.0127], ["C", 0.1662, 0.165, 0.0129], ["C", 0.3337, 0.497, 0.0138], ["C", 0.4984, 0.8299, 0.0153], ["C", 0.4973, 0.331, 0.0129], ["C", 0.667, 0.6653, 0.0134], ["C", 0.8341, 0.9999, 0.015], ["C", 0.6618, 0.1628, 0.0152], ["C", 0.8312, 0.4998, 0.0117], ["C", 0.0004, 0.8342, 0.013], ["C", 0.9973, 0.3307, 0.0134], ["Si", 0.1661, 0.6651, 0.0537], ["Si", 0.333, 0.0002, 0.0539], ["Si", 0.1672, 0.1661, 0.0539], ["Si", 0.3328, 0.4986, 0.0544], ["Si", 0.4989, 0.8328, 0.056], ["Si", 0.4984, 0.3322, 0.0539], ["Si", 0.6667, 0.6654, 0.0554], ["Si", 0.8345, 0.0008, 0.0559], ["Si", 0.6654, 0.1666, 0.055], ["Si", 0.8336, 0.5003, 0.0535], ["Si", 0.0007, 0.8335, 0.0539], ["Si", 0.9996, 0.3337, 0.0542], ["C", 0.1667, 0.5, 0.0681], ["C", 0.3333, 0.8333, 0.0681], ["C", 0.1667, 1.0, 0.0681], ["C", 0.3333, 0.3333, 0.0681], ["C", 0.5, 0.6667, 0.0681], ["C", 0.5, 0.1667, 0.0681], ["C", 0.6667, 0.5, 0.0681], ["C", 0.8333, 0.8333, 0.0681], ["C", 0.6667, 1.0, 0.0681], ["C", 0.8333, 0.3333, 0.0681], ["C", 0.0, 0.6667, 0.0681], ["C", 0.0, 0.1667, 0.0681], ["Si", 0.1667, 0.5, 0.1092], ["Si", 0.3333, 0.8333, 0.1092], ["Si", 0.1667, 1.0, 0.1092], ["Si", 0.3333, 0.3333, 0.1092], ["Si", 0.5, 0.6667, 0.1092], ["Si", 0.5, 0.1667, 0.1092], ["Si", 0.6667, 0.5, 0.1092], ["Si", 0.8333, 0.8333, 0.1092], ["Si", 0.6667, 1.0, 0.1092], ["Si", 0.8333, 0.3333, 0.1092], ["Si", 0.0, 0.6667, 0.1092], ["Si", 0.0, 0.1667, 0.1092], ["C", 0.1667, 0.6667, 0.1229], ["C", 0.3333, 0.0, 0.1229], ["C", 0.1667, 0.1667, 0.1229], ["C", 0.3333, 0.5, 0.1229], ["C", 0.5, 0.8333, 0.1229], ["C", 0.5, 0.3333, 0.1229], ["C", 0.6667, 0.6667, 0.1229], ["C", 0.8333, 0.0, 0.1229], ["C", 0.6667, 0.1667, 0.1229], ["C", 0.8333, 0.5, 0.1229], ["C", 0.0, 0.8333, 0.1229], ["C", 0.0, 0.3333, 0.1229], ["Si", 0.1667, 0.6667, 0.1638], ["Si", 0.3333, 0.0, 0.1638], ["Si", 0.1667, 0.1667, 0.1638], ["Si", 0.3333, 0.5, 0.1638], ["Si", 0.5, 0.8333, 0.1638], ["Si", 0.5, 0.3333, 0.1638], ["Si", 0.6667, 0.6667, 0.1638], ["Si", 0.8333, 0.0, 0.1638], ["Si", 0.6667, 0.1667, 0.1638], ["Si", 0.8333, 0.5, 0.1638], ["Si", 0.0, 0.8333, 0.1638], ["Si", 0.0, 0.3333, 0.1638], ["C", 1.0, 0.5, 0.1774], ["C", 0.1667, 0.8333, 0.1774], ["C", 0.0, 0.0, 0.1774], ["C", 0.1667, 0.3333, 0.1774], ["C", 0.3333, 0.6667, 0.1774], ["C", 0.3333, 0.1667, 0.1774], ["C", 0.5, 0.5, 0.1774], ["C", 0.6667, 0.8333, 0.1774], ["C", 0.5, 1.0, 0.1774], ["C", 0.6667, 0.3333, 0.1774], ["C", 0.8333, 0.6667, 0.1774], ["C", 0.8333, 0.1667, 0.1774], ["Si", 1.0, 0.5, 0.2185], ["Si", 0.1667, 0.8333, 0.2185], ["Si", 0.0, 0.0, 0.2185], ["Si", 0.1667, 0.3333, 0.2185], ["Si", 0.3333, 0.6667, 0.2185], ["Si", 0.3333, 0.1667, 0.2185], ["Si", 0.5, 0.5, 0.2185], ["Si", 0.6667, 0.8333, 0.2185], ["Si", 0.5, 1.0, 0.2185], ["Si", 0.6667, 0.3333, 0.2185], ["Si", 0.8333, 0.6667, 0.2185], ["Si", 0.8333, 0.1667, 0.2185], ["C", 0.1667, 0.6667, 0.2321], ["C", 0.3333, 0.0, 0.2321], ["C", 0.1667, 0.1667, 0.2321], ["C", 0.3333, 0.5, 0.2321], ["C", 0.5, 0.8333, 0.2321], ["C", 0.5, 0.3333, 0.2321], ["C", 0.6667, 0.6667, 0.2321], ["C", 0.8333, 0.0, 0.2321], ["C", 0.6667, 0.1667, 0.2321], ["C", 0.8333, 0.5, 0.2321], ["C", 0.0, 0.8333, 0.2321], ["C", 0.0, 0.3333, 0.2321], ["H", 0.1667, 0.6667, 0.2553], ["H", 0.3333, 0.0, 0.2553], ["H", 0.1667, 0.1667, 0.2553], ["H", 0.3333, 0.5, 0.2553], ["H", 0.5, 0.8333, 0.2553], ["H", 0.5, 0.3333, 0.2553], ["H", 0.6667, 0.6667, 0.2553], ["H", 0.8333, 0.0, 0.2553], ["H", 0.6667, 0.1667, 0.2553], ["H", 0.8333, 0.5, 0.2553], ["H", 0.0, 0.8333, 0.2553], ["H", 0.0, 0.3333, 0.2553], ["O", 0.9819, 0.6222, 0.9022], ["La", 0.7414, 0.858, 0.663], ["O", 0.5191, 0.5036, 0.7355], ["O", 0.0243, 0.9063, 0.8713], ["O", 0.1967, 0.3419, 0.628], ["O", 0.611, 0.3781, 0.6934], ["La", 0.3775, 0.5834, 0.8612], ["La", 0.4037, 0.2038, 0.7274], ["O", 0.1762, 0.8535, 0.6293], ["O", 0.5137, 0.5129, 0.9638], ["O", 0.4981, 0.4966, 0.6299], ["O", 0.3082, 0.5401, 0.7702], ["O", 0.2737, 0.0729, 0.8327], ["O", 0.3929, 0.3708, 0.8667], ["O", 0.8238, 0.5485, 0.7348], ["La", 0.5079, 0.102, 0.929], ["O", 0.9488, 0.0554, 0.685], ["La", 0.6003, 0.7632, 0.9356], ["O", 0.3282, 0.2429, 0.7778], ["Al", 0.0001, 0.0997, 0.7215], ["O", 0.1684, 0.3377, 0.9647], ["Al", 0.566, 0.4245, 0.881], ["O", 0.3207, 0.9512, 0.7551], ["O", 0.9884, 0.0078, 0.6292], ["O", 0.8649, 0.3409, 0.6873], ["O", 0.3659, 0.7727, 0.832], ["O", 0.5003, 0.9685, 0.9661], ["La", 0.3084, 0.4982, 0.7199], ["O", 0.1594, 0.4274, 0.8305], ["O", 0.8314, 0.6877, 0.9627], ["O", 0.0059, 0.4947, 0.632], ["La", 0.9581, 0.4266, 0.8666], ["Al", 0.8403, 0.6249, 0.7702], ["O", 0.3298, 0.1604, 0.9621], ["O", 0.737, 0.6844, 0.6906], ["La", 0.1694, 0.996, 0.7872], ["O", 0.2881, 0.7057, 0.7139], ["Al", 0.3508, 0.3485, 0.646], ["O", 0.8154, 0.1463, 0.6314], ["O", 0.7885, 0.2652, 0.9049], ["O", 0.7018, 0.5049, 0.7934], ["La", 0.2533, 0.8825, 0.8618], ["La", 0.1955, 0.6532, 0.9306], ["O", 0.8666, 0.143, 0.8592], ["La", 0.6209, 0.9553, 0.8272], ["La", 0.6079, 0.1651, 0.6692], ["O", 0.1303, 0.1482, 0.9093], ["La", 0.5333, 0.2715, 0.8174], ["O", 0.6126, 0.7006, 0.8342], ["O", 0.3551, 0.0296, 0.6887], ["O", 0.1165, 0.0297, 0.7296], ["O", 0.0817, 0.2909, 0.7282], ["La", 0.0614, 0.907, 0.9282], ["O", 0.3629, 0.6694, 0.9653], ["Al", 0.7309, 0.0983, 0.8859], ["O", 0.6271, 0.8665, 0.7789], ["La", 0.1189, 0.3005, 0.7858], ["O", 0.6071, 0.131, 0.8029], ["La", 0.8472, 0.5466, 0.6625], ["La", 0.3193, 0.8, 0.6631], ["O", 0.7955, 0.7612, 0.7654], ["O", 0.1325, 0.4383, 0.8972], ["O", 0.0436, 0.6582, 0.8405], ["O", 0.8232, 0.695, 0.6293], ["O", 0.5784, 0.9133, 0.6854], ["O", 0.4175, 0.6882, 0.906], ["O", 0.6753, 0.339, 0.6309], ["La", 0.8305, 0.6914, 0.8545], ["O", 0.6015, 0.1569, 0.7284], ["O", 0.0635, 0.7563, 0.6807], ["O", 0.5312, 0.3189, 0.9118], ["O", 0.6505, 0.3045, 0.9651], ["O", 0.0276, 0.7256, 0.777], ["La", 0.1423, 0.002, 0.6647], ["O", 0.9839, 0.0072, 0.9642], ["La", 0.549, 0.6102, 0.7859], ["La", 0.3392, 0.3471, 0.9312], ["O", 0.2861, 0.3176, 0.6814], ["O", 0.9885, 0.4129, 0.7773], ["O", 0.2759, 0.9158, 0.9101], ["O", 0.3348, 0.1852, 0.6305], ["O", 0.3528, 0.6674, 0.6296], ["La", 0.1633, 0.6286, 0.8003], ["O", 0.1554, 0.8178, 0.9639], ["O", 0.4939, 0.9939, 0.6302], ["O", 0.9923, 0.488, 0.9622], ["O", 0.9623, 0.0349, 0.7951], ["La", 0.5165, 0.9222, 0.737], ["O", 0.738, 0.9817, 0.9121], ["O", 0.6608, 0.604, 0.8963], ["O", 0.5563, 0.0352, 0.8711], ["Al", 0.8145, 0.9316, 0.7709], ["La", 0.1182, 0.7864, 0.7271], ["La", 0.8424, 0.3158, 0.7376], ["O", 0.6933, 0.425, 0.8568], ["La", 0.1098, 0.1507, 0.8612], ["O", 0.8388, 0.0456, 0.7415], ["La", 0.7823, 0.4884, 0.9326], ["La", 0.9612, 0.2157, 0.9331], ["O", 0.8041, 0.1427, 0.9675], ["La", 0.0105, 0.2847, 0.6614], ["Al", 0.6697, 0.5368, 0.7145]]}, "definitions": "The barrier for holes is the channel's valence edge less the insulator's, and that for electrons is the insulator's conduction edge less the channel's. By our own rule, the glass's valence edge passes over one filled level for every 20 anions, which in oxides usually puts it 0.2 to 0.7 eV under the highest, and with nitrogen can put it further. Its conduction edge passes over up to as many empty levels that are spread over fewer than ten atoms.", "run_times": ["r²SCAN and HSE06 on the channel's crystal (8 atoms): 8 s on 16 vCPUs (Intel Xeon).", "melt, quench and vibrations of the glass with PET-MAD, 6 runs (100 atoms): 1,351 to 2,062 s each on 4 vCPUs (AMD EPYC).", "r²SCAN relaxation of the glass in the DFT code, 6 runs (100 atoms): 191 to 629 s each on 16 vCPUs (AMD EPYC, Intel Xeon).", "levels of the glass in the DFT code, once with HSE06 and twice with dielectric-dependent PBE0, 6 runs (100 atoms): 270 to 634 s each on 16 vCPUs (AMD EPYC, Intel Xeon).", "melt and quench of the insulator on the channel with PET-MAD, 10 runs (270 atoms): 834 to 1,866 s each on 16 vCPUs (AMD EPYC, Intel Xeon).", "r²SCAN relaxation of the stack in the DFT code, 10 runs (366 atoms): 255 to 472 s each on 16 vCPUs (AMD EPYC, Intel Xeon)."]}